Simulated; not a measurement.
{"material": "amorphous SiO₂/largely crystalline HfO₂ with an oxide layer of 50% La and 50% Ta", "family": "dipole layers between amorphous silica and largely crystalline hafnia", "design": {"dopant": "La", "codopant": "Ta", "share": 50}, "added_cations_1e14_per_cm2": {"La": 3.63, "Ta": 3.63}, "method": "Learned potentials made this structure. NEP89 quenched the two films, and PET-MAD relaxed them, and then, with every mass set to 25 u, melted the middle of the stack at 5000 K, held it at 3200 K for 4.5 ps, cooled it to 1400 K in 9 ps and then to 100 K, and relaxed it. r²SCAN at 500 eV (PAW, Γ point, dipole correction) then relaxed it for up to 12 steps, towards 0.12 eV/Å. Atoms tagged 0 stayed where the potentials put them, and those tagged 2 moved as one body. The undoped stacks' and crystalline oxides' values were calculated beforehand in the DFT code, with the same PAW files. A threshold shift is the vacuum step of a blank, which is the same stack with a layer of HfO₂, less this stack's.", "check_against_measurements": "This method missed its check: for six elements, differences between mean shifts were 0.32 V off, where 0.25 was allowed and predicting no change gives 0.44. That supports a large change's direction, and not its size. The other quantities are unchecked.", "limits": "There is no silicon channel, gate metal or fixed charge, and the layer was put at the interface by hand. The potentials have no explicit long-range electrostatics. PET-MAD's energies favour large dipoles more than r²SCAN's do, so it probably exaggerates differences between layers. The slab's free faces can set its gap. The melt's height is fixed by an assumed volume for each oxide, which the added thickness mostly repeats.", "note": "This is one small glass. Its step scatters from glass to glass by 0.6 to 1.2 V, depending on the layer, so only the mean of many is a prediction. A state's shares are as the DFT code divides it among the atoms, and another division would give other shares.", "zero_of_the_shifts": "The blank only adds HfO₂ to HfO₂, which should shift nothing, yet its vacuum step lies 0.26 ± 0.05 V from that of the stack with no layer, for an unknown cause. So the zero of these shifts is unsure by about that much, and those from the blank were mostly more negative than the measured ones.", "threshold_shift_of_all_cells_V": {"mean": -0.384, "standard_error": 0.066, "cells": 128, "mean_from_the_stack_with_no_layer": -0.119}, "r2SCAN": {"vacuum_step_hafnia_less_silica_eV": -2.236, "slab_gap_eV": 3.561, "highest_filled_state_shares": {"O": 0.92, "Si": 0.04, "Hf": 0.0, "La": 0.04, "Ta": 0.0}, "lowest_empty_state_shares": {"O": 0.35, "Si": 0.01, "Hf": 0.09, "La": 0.02, "Ta": 0.54}, "threshold_shift_V": 1.268, "largest_force_left_eV_per_angstrom": 0.364, "dopants": {"La": {"effective_coordination_number": 5.7, "oxygen_bond_angstrom": 2.436, "share_of_its_oxygens_on_Si": 0.35, "share_of_its_oxygens_on_Hf": 0.57}, "Ta": {"effective_coordination_number": 4.81, "oxygen_bond_angstrom": 1.92, "share_of_its_oxygens_on_Si": 0.26, "share_of_its_oxygens_on_Hf": 0.63}}, "Si_O_Si_bridges": 42, "oxygens_on_one_Si": 12, "O_O_bonds": 0}, "structure_from_the_learned_potentials": {"cell_angstrom": [10.5, 10.5, 30.0], "elements": "O O O Si O O Si O O Si Si Si O O Si Si O Si O Si O Si Si Si O O Si O Si O O O Si Si O O Si O O Si O O Si O O O O O O O O O O Si O Si Si O O Si O O O O O O O O Si O O O O Hf Hf O O O O O O O O Hf Hf O O Hf O O O Hf O O O O Hf Hf O O O O Hf O Hf O O O Hf O Hf Hf O O O O O Hf Hf Hf O O O Hf Hf O O Hf O Hf O O O Hf O Hf O O O O Hf O Hf O La O O O O Ta O Ta O La O Ta O O O La O O O O O La Ta O", "tags": "011011110011110001000010000011011101011110111101000011001110011110001010212112212221211212111111112222111222212212111221122122111222221121122211111111111111111111111111", "positions_angstrom": [[9.99, 1.163, 5.491], [6.767, 1.273, 10.937], [5.315, 5.224, 17.233], [6.334, 0.602, 7.281], [10.185, 8.258, 9.455], [4.428, 10.203, 16.747], [8.046, 2.271, 10.947], [0.461, 9.703, 11.386], [8.33, 4.993, 7.984], [7.31, 4.896, 9.248], [0.093, 2.022, 9.455], [4.362, 8.667, 10.037], [8.267, 9.614, 10.691], [0.393, 3.24, 10.465], [10.016, 8.405, 7.872], [2.273, 7.023, 7.101], [2.165, 5.665, 6.203], [9.257, 8.166, 13.616], [5.89, 4.426, 8.567], [10.462, 2.546, 6.28], [2.137, 4.033, 8.272], [7.879, 7.685, 6.058], [3.097, 4.418, 12.144], [8.198, 4.75, 6.367], [9.816, 9.944, 7.371], [5.176, 10.099, 6.729], [4.969, 8.501, 6.951], [7.59, 0.715, 6.262], [4.014, 1.087, 15.985], [7.174, 6.186, 10.152], [8.616, 7.689, 7.495], [3.619, 2.98, 12.699], [0.348, 4.611, 11.351], [9.668, 8.843, 10.858], [2.608, 6.528, 8.626], [7.668, 3.71, 10.317], [9.007, 10.452, 6.046], [2.991, 7.944, 13.755], [3.289, 4.603, 10.536], [6.898, 10.321, 10.24], [2.351, 0.731, 12.152], [3.49, 7.952, 6.506], [4.089, 7.215, 12.751], [9.299, 7.758, 12.006], [9.142, 1.537, 9.984], [3.738, 0.907, 14.394], [8.546, 9.016, 5.294], [9.531, 4.992, 12.088], [6.987, 0.029, 8.646], [0.841, 7.789, 7.15], [8.214, 6.169, 5.524], [1.482, 3.083, 5.919], [3.988, 7.525, 11.144], [2.803, 1.731, 13.334], [6.249, 7.796, 6.213], [5.566, 3.624, 7.168], [2.244, 5.184, 9.428], [8.317, 7.024, 14.256], [1.29, 0.962, 9.681], [2.477, 4.132, 6.687], [10.492, 2.224, 7.863], [6.832, 8.99, 16.191], [5.578, 9.517, 10.679], [2.983, 9.583, 10.07], [3.869, 5.597, 12.908], [5.664, 2.043, 7.481], [4.088, 3.887, 6.54], [4.992, 8.235, 8.54], [1.811, 10.446, 10.82], [6.736, 4.058, 6.12], [0.896, 5.642, 10.208], [9.41, 3.754, 5.937], [3.7, 0.401, 22.692], [0.681, 4.261, 19.935], [2.287, 5.658, 23.177], [5.067, 2.252, 16.268], [10.231, 4.162, 16.245], [8.908, 2.159, 24.657], [8.91, 9.155, 24.658], [2.648, 4.148, 19.048], [1.172, 0.408, 22.892], [6.423, 3.909, 22.892], [0.85, 9.159, 24.704], [6.519, 1.622, 19.486], [10.204, 0.407, 24.284], [10.411, 6.064, 20.75], [7.995, 2.46, 15.971], [2.288, 9.158, 23.177], [9.625, 0.8, 18.64], [8.909, 5.659, 24.659], [1.902, 0.295, 19.307], [6.895, 5.562, 18.757], [7.874, 5.324, 16.883], [7.058, 3.29, 18.465], [7.081, 0.387, 18.052], [0.965, 6.005, 18.492], [1.511, 7.385, 20.283], [6.433, 3.7, 16.145], [8.951, 7.402, 22.7], [3.658, 9.156, 24.65], [8.952, 0.403, 22.701], [0.85, 2.159, 24.705], [3.394, 0.491, 20.537], [5.069, 10.168, 19.633], [3.385, 5.711, 17.826], [6.424, 0.41, 22.892], [3.698, 3.905, 22.694], [1.17, 3.908, 22.889], [4.951, 7.408, 24.279], [9.482, 4.329, 18.76], [7.54, 9.159, 23.185], [2.286, 2.159, 23.177], [7.562, 8.961, 21.061], [6.098, 2.158, 24.705], [2.345, 5.545, 21.095], [6.413, 4.674, 14.5], [7.395, 6.03, 20.722], [4.951, 0.407, 24.278], [10.204, 3.907, 24.283], [8.875, 7.504, 20.561], [8.727, 6.946, 18.556], [1.173, 7.407, 22.891], [6.425, 7.409, 22.894], [3.818, 3.951, 20.617], [4.951, 3.908, 24.278], [6.098, 5.658, 24.706], [5.041, 5.331, 19.799], [9.74, 0.743, 20.672], [6.042, 7.659, 18.449], [7.538, 2.159, 23.184], [3.656, 2.156, 24.648], [3.658, 5.659, 24.649], [0.851, 5.657, 24.704], [10.204, 7.407, 24.283], [2.536, 2.269, 21.131], [9.205, 2.613, 17.573], [3.7, 7.404, 22.692], [7.877, 1.65, 20.864], [2.682, 9.054, 21.105], [8.949, 3.906, 22.701], [7.539, 5.659, 23.186], [6.098, 9.16, 24.705], [1.0, 0.477, 17.609], [3.177, 7.287, 19.139], [7.476, 5.657, 12.335], [4.812, 2.222, 20.21], [10.482, 2.48, 20.685], [8.699, 9.657, 13.823], [0.824, 2.696, 18.0], [9.835, 5.852, 17.358], [1.497, 9.447, 16.363], [1.746, 7.941, 15.292], [3.082, 7.005, 16.31], [6.25, 6.907, 15.356], [0.292, 6.88, 16.155], [5.941, 9.466, 17.666], [1.549, 2.327, 14.256], [1.521, 4.495, 12.485], [10.464, 8.824, 20.324], [5.077, 7.794, 20.651], [5.597, 7.436, 13.253], [10.372, 1.467, 16.167], [2.588, 4.398, 16.336], [2.573, 1.518, 16.662], [0.328, 8.19, 14.045], [9.181, 1.245, 14.131], [1.362, 3.106, 16.075], [8.472, 2.49, 12.468]]}, "structure_after_r2SCAN": {"cell_angstrom": [10.5, 10.5, 30.0], "elements": "O O O Si O O Si O O Si Si Si O O Si Si O Si O Si O Si Si Si O O Si O Si O O O Si Si O O Si O O Si O O Si O O O O O O O O O O Si O Si Si O O Si O O O O O O O O Si O O O O Hf Hf O O O O O O O O Hf Hf O O Hf O O O Hf O O O O Hf Hf O O O O Hf O Hf O O O Hf O Hf Hf O O O O O Hf Hf Hf O O O Hf Hf O O Hf O Hf O O O Hf O Hf O O O O Hf O Hf O La O O O O Ta O Ta O La O Ta O O O La O O O O O La Ta O", "tags": "011011110011110001000010000011011101011110111101000011001110011110001010212112212221211212111111112222111222212212111221122122111222221121122211111111111111111111111111", "positions_angstrom": [[9.99, 1.163, 5.491], [6.816, 1.306, 10.864], [5.993, 4.827, 17.131], [6.334, 0.602, 7.281], [10.203, 8.28, 9.455], [4.995, 10.066, 16.507], [8.133, 2.239, 10.938], [0.473, 9.772, 11.368], [8.33, 4.993, 7.984], [7.31, 4.896, 9.248], [0.223, 1.928, 9.432], [4.457, 8.584, 10.043], [8.257, 9.572, 10.746], [0.709, 3.001, 10.561], [10.016, 8.405, 7.872], [2.273, 7.023, 7.101], [2.165, 5.665, 6.203], [9.798, 8.041, 13.599], [5.89, 4.426, 8.567], [10.462, 2.546, 6.28], [2.137, 4.033, 8.272], [7.879, 7.685, 6.058], [3.501, 4.282, 11.99], [8.198, 4.75, 6.367], [9.816, 9.944, 7.371], [5.176, 10.099, 6.729], [4.969, 8.501, 6.951], [7.59, 0.715, 6.262], [4.618, 0.877, 15.624], [7.248, 6.157, 10.193], [8.616, 7.689, 7.495], [4.035, 2.783, 12.368], [0.684, 4.391, 11.443], [9.696, 8.85, 10.864], [2.608, 6.528, 8.626], [7.802, 3.705, 10.308], [9.007, 10.452, 6.046], [3.595, 7.822, 13.573], [3.514, 4.595, 10.397], [6.912, 10.326, 10.237], [2.589, 0.583, 11.942], [3.49, 7.952, 6.506], [4.668, 6.994, 12.641], [9.518, 7.698, 11.987], [9.264, 1.509, 10.004], [4.248, 0.687, 14.051], [8.546, 9.016, 5.294], [9.922, 4.685, 12.295], [6.987, 0.029, 8.646], [0.841, 7.789, 7.15], [8.214, 6.169, 5.524], [1.482, 3.083, 5.919], [4.402, 7.348, 11.078], [3.27, 1.525, 13.044], [6.249, 7.796, 6.213], [5.566, 3.624, 7.168], [2.353, 5.16, 9.413], [8.949, 6.887, 14.34], [1.37, 0.777, 9.51], [2.477, 4.132, 6.687], [10.492, 2.224, 7.863], [7.342, 8.987, 15.649], [5.547, 9.599, 10.673], [2.963, 9.28, 10.068], [4.366, 5.382, 12.767], [5.664, 2.043, 7.481], [4.088, 3.887, 6.54], [4.992, 8.235, 8.54], [1.881, 10.307, 10.698], [6.736, 4.058, 6.12], [1.035, 5.485, 10.289], [9.41, 3.754, 5.937], [4.843, 0.072, 22.454], [1.548, 3.871, 19.505], [3.431, 5.328, 22.939], [5.716, 2.001, 15.826], [10.813, 3.82, 15.952], [10.052, 1.83, 24.419], [10.054, 8.826, 24.42], [3.572, 3.789, 18.817], [2.316, 0.079, 22.654], [7.567, 3.58, 22.654], [1.994, 8.83, 24.466], [7.475, 1.019, 19.478], [11.348, 0.078, 24.046], [11.504, 5.776, 20.357], [8.664, 2.238, 15.74], [3.432, 8.828, 22.94], [10.49, 0.431, 18.474], [10.053, 5.33, 24.422], [2.741, 0.052, 19.119], [8.027, 4.763, 18.776], [8.529, 4.97, 16.766], [7.877, 2.756, 18.397], [7.96, 0.22, 17.725], [1.734, 5.308, 17.916], [2.599, 7.108, 20.251], [7.064, 3.447, 15.912], [10.095, 7.073, 22.462], [4.802, 8.826, 24.412], [10.096, 0.074, 22.463], [1.993, 1.83, 24.467], [4.337, 0.208, 20.276], [6.049, 9.912, 19.43], [4.026, 5.348, 17.423], [7.568, 0.081, 22.654], [4.842, 3.576, 22.456], [2.314, 3.578, 22.651], [6.095, 7.078, 24.041], [10.094, 3.98, 18.57], [8.683, 8.83, 22.947], [3.43, 1.83, 22.939], [8.582, 8.623, 20.781], [7.241, 1.829, 24.468], [3.466, 5.262, 20.899], [6.967, 4.544, 14.383], [8.575, 5.626, 20.599], [6.095, 0.078, 24.04], [11.348, 3.578, 24.045], [9.927, 7.179, 20.273], [9.628, 6.636, 18.327], [2.317, 7.078, 22.653], [7.568, 7.08, 22.656], [4.802, 3.649, 20.363], [6.095, 3.578, 24.04], [7.242, 5.328, 24.468], [6.216, 4.948, 19.791], [10.85, 0.377, 20.444], [6.703, 7.691, 17.937], [8.682, 1.83, 22.946], [4.8, 1.827, 24.41], [4.802, 5.33, 24.411], [1.995, 5.328, 24.466], [11.347, 7.078, 24.045], [3.565, 1.946, 20.916], [9.836, 2.195, 17.347], [4.844, 7.074, 22.455], [8.957, 1.307, 20.706], [3.77, 8.752, 20.867], [10.092, 3.577, 22.463], [8.682, 5.329, 22.948], [7.242, 8.831, 24.467], [1.792, 0.213, 17.399], [3.969, 6.846, 18.857], [7.888, 5.54, 12.302], [5.806, 1.902, 19.989], [11.518, 2.148, 20.433], [9.365, 9.561, 13.859], [1.508, 2.493, 17.775], [10.554, 5.519, 17.013], [2.178, 9.182, 16.164], [2.367, 7.715, 15.036], [3.722, 6.718, 16.015], [6.915, 6.709, 15.433], [0.969, 6.585, 15.848], [6.668, 9.433, 17.218], [2.045, 2.095, 14.009], [1.96, 4.358, 12.473], [11.505, 8.532, 20.201], [6.179, 7.452, 20.253], [6.154, 7.158, 13.207], [11.051, 1.147, 15.993], [3.298, 4.062, 15.927], [3.219, 1.33, 16.366], [0.919, 7.966, 13.807], [9.863, 1.167, 13.806], [1.973, 2.85, 15.804], [8.542, 2.33, 12.472]]}, "run_times": ["melt and quench of 2 cells with the learned potential PET-MAD, 64 runs (168 atoms): 2,310 to 6,753 s each on 4 vCPUs (AMD EPYC, Intel Xeon).", "r²SCAN relaxation, 128 runs (168 atoms): 128 to 709 s each on 16 vCPUs (AMD EPYC, Intel Xeon).", "HSE06 single point, 4 runs (168 atoms): 451 to 754 s each on 16 vCPUs (AMD EPYC)."]}